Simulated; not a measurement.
{"formula": "Tl3PS4", "space_group": "Pnma", "property": "relaxed structure and ground state", "method": {"name": "r²SCAN", "program": "ABINIT 10.8.3", "in_general": "The crystal is relaxed with density functional theory in ABINIT, a plane-wave PAW code, using r²SCAN, a meta-GGA functional, with spin. DFT starts from a learned potential's guess (PET-MAD or PET-OMat) where that lies near the starting structure, and from the starting structure too where the guess goes far. A few collinear magnetic orders are tried wherever a moment survives, and the relaxation keeps the starting symmetry unless such an order lowers it. All this is at 0 K, for perfectly ordered crystals, without zero-point energy, spin–orbit coupling, a Hubbard U or long-range dispersion forces. ABINIT's PAW files are the JTH set, which was made with PBE.", "caveats": ["Spin–orbit coupling, which is left out, may narrow this gap. In our tests on 202 insulators with thallium, pooled over methods from PBE and r²SCAN to hybrids and G₀W₀, it took 0.15 eV off the gap in the median, and up to 1.0."]}, "values": {"volume_Å3_per_atom": 27.78, "density_g_per_cm3": 5.77, "formation_energy_eV_per_atom": -0.526, "band_gap_eV": 2.42, "least_direct_gap_eV": 2.43, "magnetic_order": "none"}, "structure": {"cell": {"a": 8.916, "b": 10.953, "c": 9.102}, "sites": [["Tl", "4c", 0.1103, 0.25, 0.1106], ["Tl", "8d", 0.06, 0.5509, 0.3021], ["P", "4c", 0.2223, 0.25, 0.5275], ["S", "4c", 0.0108, 0.25, 0.4399], ["S", "4c", 0.2003, 0.25, 0.7542], ["S", "8d", 0.1626, 0.5967, 0.9659]], "relaxed_in": "r²SCAN", "starting_structure": "a measured one from the Crystallography Open Database", "before_relaxation": {"space_group": "Pnma", "cell": {"a": 8.733, "b": 10.849, "c": 8.959}, "sites": [["Tl", "4c", 0.1219, 0.25, 0.1115], ["Tl", "8d", 0.0551, 0.5488, 0.3029], ["P", "4c", 0.224, 0.25, 0.527], ["S", "4c", 0.011, 0.25, 0.438], ["S", "4c", 0.202, 0.25, 0.755], ["S", "8d", 0.16, 0.5964, 0.965]]}}, "measured": ["Measured at an unlisted temperature: a = 8.733 Å, b = 10.849 Å and c = 8.959 Å (Bulletin de la Societe Chimique de France, page 429, 1981; COD 1530880). The relaxed volume is 4.7% larger. In the measured cell, the relaxed fractional coordinates put every atom within 0.11 Å of its measured place."], "notes_on_the_results": {"notes": ["Relaxed Tl₃PS₄: space group Pnma, 32 atoms in the primitive cell, 27.78 Å³ per atom, 5.77 g/cm³", "Neighbours: Tl1 has 5 S at 3.04 to 3.60 Å and 2 Tl at 3.76 Å [2 more S at 4.05 Å]. Tl2 has 7 S at 3.08 to 3.55 Å and 1 Tl at 3.76 Å [1 more S at 4.15 Å]. P has 4 S (3 at 2.05 and 1 at 2.07 Å). S1 has 1 P at 2.05 Å and 6 Tl at 3.13 to 3.60 Å. S2 has 1 P at 2.07 Å and 5 Tl (2 at 3.08, 2 at 3.22 and 1 at 3.34 Å). S3 has 1 P at 2.05 Å and 4 Tl at 3.04 to 3.54 Å. The shortest Tl–P distance is 3.67 Å.", "Formation energy: −0.526 eV per atom, from hcp Tl (space group P6_3/mmc), black P (space group Cmce; measured enthalpies usually start from red P or else from white P, which lies higher) and orthorhombic S₈ (space group Fddd).", "Magnetism: no moments survive from a start with parallel spins.", "Band gap (r²SCAN): 2.42 eV, indirect, from Γ to a point near k = (0, 0.22, 0). At their nearest, the two edges' k-points lie 0.13 Å⁻¹ apart. The least direct gap is 2.43 eV, at Γ. Spin–orbit coupling, which is left out, may narrow this gap. In our tests on 202 insulators with thallium, pooled over methods from PBE and r²SCAN to hybrids and G₀W₀, it took 0.15 eV off the gap in the median, and up to 1.0. Here k is in the reciprocal axes of the conventional cell."]}, "run_times": {"this_calculation": ["The learned potential PET-MAD, first guess at the structure, which DFT may not use (32 atoms): 10 s on 4 vCPUs (Intel Xeon).", "ABINIT, r²SCAN single point (32 atoms, 8 k-points, spin-polarised, light settings): 16 min on 16 vCPUs (AMD EPYC).", "The learned potential PET-OMat, finite-difference Hessian to precondition DFT's relaxation, 2 runs (32 atoms): 10 to 12 s each on 4 vCPUs.", "ABINIT, r²SCAN relaxation, 2 runs (32 atoms): 71 min (36 k-points, 3 steps) and 76 min (8 k-points, 4 steps) on 16 vCPUs (AMD EPYC).", "ABINIT, r²SCAN single point with band energies (32 atoms, 3×3×3 k-mesh, bands at 59 k-points): 31 min on 16 vCPUs (AMD EPYC).", "Together these used 52 vCPU-hours."]}}